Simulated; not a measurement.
{"material": "amorphous Hf₀.₆Sc₀.₄O₁.₈ on monolayer WSe₂", "family": "amorphous insulators on monolayer channels", "design": {"channel": "WSe2", "host": "Hf", "guest": "Sc", "share": 0.4, "nitrogen": 0}, "what": "one periodic stack of amorphous Hf₀.₆Sc₀.₄O₁.₈ and monolayer WSe₂, with two interfaces", "formula": "Hf27Sc18W12H8O85Se24", "method": "A stack is periodic, with one perfect trigonal prismatic sheet of 12 formula units between the two faces of a film of the insulator. The film was melted and quenched alone by the learned potential PET-MAD, with every mass set to 25 u, and four hydrogens on each face, which extra anions balance (two H₂O in an oxide). Restraints kept it within 21 Å, the anions apart, and each hydrogen on an anion near its face. That potential, with D3's dispersion, laid the sheet on the film and set the stack's height. Then r²SCAN+rVV10 relaxed its atoms for up to about eight steps at Γ, and r²SCAN at one other k-point lined up the sheet and the film's middle by the potentials at their atoms. The insulator's edges are medians over 6 cells of the glass alone, which PET-MAD quenched and r²SCAN relaxed. They are from PBE0 with 1/ε∞ of exact exchange, in one snapshot of PET-MAD's zero-point and 300 K vibrations. The sheet is cut from the 2H crystal, as r²SCAN+rVV10 relaxes that. Its edges are the free sheet's in HSE06, each moved as spin–orbit coupling moves r²SCAN's. The code is our DFT code, but for the crystal, the spin–orbit shifts and the glass's ε∞, which are VASP's.", "check_against_measurements": {"summary": "This method failed its check, against 20 barriers for holes by photoemission on MoS₂ and WS₂ of one or more layers. A change of insulator was 1.31 eV off (root mean square), where 0.5 was allowed and predicting no change gives 1.28. The values were 1.0 eV off, and the worst, one each of TiO₂ and ZnO, 2.5 eV. Three changes of channel on silica were 0.95 eV off, against 0.57. Six conduction edges by internal photoemission were from 0.4 eV too low to 1.4 eV too high. These figures are from before hydrogen was tethered to the anions in the melt. The channel's gap, which the barrier for electrons subtracts, is unchecked, as are the density, the permittivity and the bonds.", "properties": {}}, "caveats": ["The barriers rest on the dipoles of the film's faces, which the potential and the assumed amount of hydrogen set, and the standard errors leave that out. The potential feels no long-range field, and nothing keeps a film unpolarised. So a stack's barriers are for the film's middle, between faces whose own can differ by 2 eV. An insulator that is grown on a sheet may meet it quite differently, and its screening of the sheet's gap isn't included.", "A stack has a gap if r²SCAN gives it over 0.3 eV at its one k-point. The others are averaged in, and the mean is unsound if they are the majority.", "By our own rule, a cell is partly crystallised if its cations' strongest Bragg peak is over half a perfect crystal's. Glassy ones have 0.15 to 0.4 of it, and some lie between.", "The hybrid's gaps of these glasses can miss those of real films by about 2 eV either way. Silica's is 9.9 eV against a measured 8.9 (Afanas'ev and Stesmans, 2000).", "The quick quench leaves defects in some films, such as molecules of water, or silicon with under four anions."], "this_stack": {"electron_barrier_ev": 1.768, "hole_barrier_ev": 2.542, "r2scan_gap_at_one_k_point_ev": 2.262}, "mean_of_all_stacks": {"electron_barrier_ev": 1.854, "hole_barrier_ev": 2.458, "percent_with_a_gap": 100.0}, "partly_crystallised": false, "strongest_bragg_peak_of_the_cations": 0.319, "closest_pair_across_without_hydrogen": {"atoms": "Se–O", "angstrom": 2.91}, "hydrogens_on_no_anion": 0, "quench_ps": 14.1, "structure_from_learned_potential": {"lattice_angstrom": [[11.424, 0.0, 0.0], [-5.712, 9.894, 0.0], [0.0, 0.0, 24.362]], "sites_fractional": [["W", 0.1678, 0.6802, 0.0622], ["Se", 0.8329, 0.3469, 0.9947], ["Se", 0.8336, 0.3476, 0.1303], ["W", 0.3327, 0.0124, 0.0626], ["Se", 1.0, 0.6803, 0.9943], ["Se", 0.9987, 0.6811, 0.1288], ["W", 0.1673, 0.1794, 0.0626], ["Se", 0.8323, 0.8466, 0.9941], ["Se", 0.8324, 0.846, 0.1308], ["W", 0.3345, 0.5124, 0.0621], ["Se", 0.9996, 0.1787, 0.9952], ["Se", 0.9997, 0.1797, 0.1307], ["W", 0.5001, 0.8464, 0.0624], ["Se", 0.1669, 0.5126, 0.994], ["Se", 0.1684, 0.5126, 0.1296], ["W", 0.4999, 0.3465, 0.0624], ["Se", 0.1673, 0.0136, 0.994], ["Se", 0.1664, 0.0129, 0.131], ["W", 0.6662, 0.6793, 0.0625], ["Se", 0.3335, 0.3456, 0.994], ["Se", 0.3336, 0.3462, 0.1308], ["W", 0.8318, 0.0121, 0.063], ["Se", 0.5004, 0.6798, 0.9941], ["Se", 0.4996, 0.6796, 0.1307], ["W", 0.667, 0.1796, 0.0627], ["Se", 0.3334, 0.8463, 0.994], ["Se", 0.3339, 0.8461, 0.1303], ["W", 0.8313, 0.5127, 0.0622], ["Se", 0.5001, 0.1792, 0.9944], ["Se", 0.5004, 0.1796, 0.1302], ["W", 0.9996, 0.8487, 0.0621], ["Se", 0.6657, 0.5128, 0.9938], ["Se", 0.6655, 0.5126, 0.1308], ["W", 0.9998, 0.3465, 0.0625], ["Se", 0.6666, 0.0131, 0.9944], ["Se", 0.6656, 0.0128, 0.1313], ["O", 0.3931, 0.7073, 0.6441], ["O", 0.321, 0.7633, 0.3528], ["O", 0.9644, 0.6738, 0.6163], ["Sc", 0.7975, 0.0915, 0.308], ["O", 0.9042, 0.9923, 0.7688], ["Hf", 0.838, 0.9566, 0.6072], ["O", 0.0351, 0.7743, 0.7891], ["O", 0.7625, 0.6145, 0.3741], ["Sc", 0.2011, 0.7967, 0.7521], ["Sc", 0.2042, 0.9984, 0.427], ["Sc", 0.1547, 0.5083, 0.7172], ["O", 0.5891, 0.6994, 0.3409], ["O", 0.3471, 0.1068, 0.4915], ["O", 0.0888, 0.066, 0.4783], ["Hf", 0.2513, 0.3543, 0.3789], ["Hf", 0.0411, 0.1917, 0.7332], ["O", 0.8158, 0.6995, 0.7349], ["O", 0.6455, 0.8853, 0.5718], ["Hf", 0.898, 0.3203, 0.8162], ["O", 0.1098, 0.5091, 0.6197], ["O", 0.16, 0.3436, 0.6778], ["O", 0.5756, 0.5475, 0.6365], ["O", 0.019, 0.9961, 0.5735], ["Hf", 0.9444, 0.8571, 0.5008], ["Hf", 0.4291, 0.2316, 0.319], ["Sc", 0.247, 0.4264, 0.5007], ["Sc", 0.9631, 0.0959, 0.4257], ["O", 0.8203, 0.3965, 0.4249], ["Sc", 0.7035, 0.172, 0.5536], ["O", 0.0092, 0.8658, 0.419], ["O", 0.5146, 0.8199, 0.4178], ["O", 0.991, 0.1923, 0.2714], ["O", 0.5868, 0.6769, 0.4822], ["Hf", 0.5658, 0.5911, 0.4076], ["Sc", 0.343, 0.9402, 0.5302], ["O", 0.6098, 0.0305, 0.6975], ["O", 0.5173, 0.0286, 0.5824], ["O", 0.6075, 0.3598, 0.2867], ["Sc", 0.7304, 0.4342, 0.3478], ["O", 0.3917, 0.0918, 0.2593], ["Sc", 0.7857, 0.807, 0.3052], ["O", 0.6362, 0.2614, 0.4949], ["Hf", 0.0061, 0.4157, 0.3963], ["Hf", 0.7178, 0.957, 0.7434], ["O", 0.1319, 0.4142, 0.3364], ["O", 0.8915, 0.3958, 0.5478], ["Hf", 0.905, 0.4763, 0.6245], ["O", 0.8204, 0.9296, 0.4715], ["O", 0.0939, 0.6076, 0.4155], ["O", 0.2531, 0.6652, 0.7737], ["O", 0.1324, 0.8909, 0.5278], ["O", 0.2694, 0.0721, 0.6105], ["O", 0.9376, 0.1089, 0.6667], ["O", 0.5791, 0.8334, 0.7901], ["O", 0.4396, 0.8771, 0.2665], ["O", 0.6961, 0.9066, 0.2781], ["Hf", 0.6182, 0.8667, 0.4886], ["Hf", 0.1011, 0.8742, 0.6118], ["O", 0.6903, 0.8647, 0.6703], ["O", 0.7658, 0.4807, 0.6829], ["O", 0.1593, 0.2851, 0.5623], ["O", 0.8515, 0.1322, 0.5753], ["Sc", 0.0002, 0.7324, 0.2536], ["O", 0.3925, 0.5591, 0.861], ["O", 0.9485, 0.5215, 0.8339], ["O", 0.8934, 0.9963, 0.3494], ["Hf", 0.8791, 0.5717, 0.7578], ["O", 0.2956, 0.0401, 0.3522], ["O", 0.811, 0.162, 0.7628], ["O", 0.6203, 0.0429, 0.353], ["O", 0.3785, 0.5384, 0.568], ["O", 0.7951, 0.2364, 0.2559], ["Hf", 0.5223, 0.8419, 0.3303], ["Hf", 0.3034, 0.718, 0.4357], ["O", 0.9078, 0.4428, 0.3281], ["Sc", 0.0165, 0.282, 0.6139], ["O", 0.8626, 0.2013, 0.3887], ["O", 0.8658, 0.2239, 0.8837], ["O", 0.1552, 0.1071, 0.738], ["O", 0.7014, 0.2793, 0.6211], ["Hf", 0.284, 0.8864, 0.2975], ["O", 0.7271, 0.499, 0.5761], ["Sc", 0.9952, 0.3846, 0.2707], ["O", 0.7652, 0.3614, 0.7747], ["Hf", 0.4829, 0.2947, 0.4648], ["O", 0.0691, 0.3598, 0.779], ["O", 0.3563, 0.5399, 0.4196], ["O", 0.7876, 0.7616, 0.5678], ["O", 0.6278, 0.4894, 0.4719], ["O", 0.9047, 0.6622, 0.4822], ["O", 0.3614, 0.5371, 0.7257], ["O", 0.3113, 0.3062, 0.4683], ["O", 0.5579, 0.2468, 0.3901], ["O", 0.9107, 0.3362, 0.6765], ["O", 0.378, 0.3098, 0.663], ["O", 0.6751, 0.0651, 0.4796], ["Hf", 0.2685, 0.653, 0.5758], ["O", 0.2823, 0.8766, 0.4485], ["Hf", 0.5631, 0.3531, 0.6287], ["Hf", 0.5348, 0.8967, 0.6326], ["O", 0.2471, 0.8117, 0.5961], ["O", 0.4565, 0.3934, 0.3805], ["Sc", 0.3171, 0.1127, 0.6949], ["O", 0.0351, 0.5985, 0.7147], ["O", 0.183, 0.836, 0.2284], ["O", 0.1984, 0.571, 0.5015], ["O", 0.5256, 0.2219, 0.6955], ["O", 0.9325, 0.8683, 0.6591], ["O", 0.4635, 0.3309, 0.5552], ["O", 0.0961, 0.3232, 0.4388], ["Sc", 0.4164, 0.6525, 0.7933], ["O", 0.0779, 0.7605, 0.3272], ["O", 0.0374, 0.5587, 0.2334], ["Sc", 0.5919, 0.5724, 0.5475], ["Hf", 0.072, 0.0909, 0.3013], ["Hf", 0.7965, 0.47, 0.5015], ["O", 0.7867, 0.6545, 0.2563], ["O", 0.9824, 0.9082, 0.2678], ["Sc", 0.9718, 0.6875, 0.397], ["Hf", 0.2178, 0.1496, 0.5427], ["O", 0.1574, 0.8983, 0.6939], ["O", 0.1341, 0.147, 0.3812], ["Hf", 0.6834, 0.1758, 0.4172], ["Hf", 0.7103, 0.2384, 0.7046], ["Hf", 0.9921, 0.8901, 0.7386], ["O", 0.3563, 0.9926, 0.7565], ["Sc", 0.7884, 0.6665, 0.6459], ["O", 0.2757, 0.2657, 0.3012], ["O", 0.4116, 0.8005, 0.5167], ["Hf", 0.3712, 0.4762, 0.6517], ["H", 0.7104, 0.5638, 0.2533], ["H", 0.7252, 0.2607, 0.2575], ["H", 0.4378, 0.103, 0.225], ["H", 0.1241, 0.6192, 0.2171], ["H", 0.448, 0.0236, 0.7671], ["H", 0.4291, 0.5806, 0.8974], ["H", 0.0277, 0.5906, 0.852], ["H", 0.8971, 0.1897, 0.9129]]}, "structure_after_r2scan": {"lattice_angstrom": [[11.424, 0.0, 0.0], [-5.712, 9.894, 0.0], [0.0, 0.0, 24.362]], "sites_fractional": [["W", 0.1696, 0.6934, 0.0584], ["Se", 0.8348, 0.36, 0.9897], ["Se", 0.8351, 0.3596, 0.1267], ["W", 0.3347, 0.0245, 0.0587], ["Se", 0.0019, 0.693, 0.9899], ["Se", 0.0, 0.6927, 0.1257], ["W", 0.1692, 0.1925, 0.0585], ["Se", 0.8351, 0.86, 0.9897], ["Se", 0.8346, 0.8593, 0.1274], ["W", 0.3372, 0.5257, 0.0573], ["Se", 0.0024, 0.1923, 0.9904], ["Se", 0.002, 0.1932, 0.127], ["W", 0.5017, 0.8588, 0.0583], ["Se", 0.1689, 0.5262, 0.9893], ["Se", 0.1717, 0.5253, 0.1252], ["W", 0.5014, 0.3585, 0.0583], ["Se", 0.169, 0.0259, 0.9899], ["Se", 0.1686, 0.0261, 0.1275], ["W", 0.6688, 0.6931, 0.0582], ["Se", 0.3355, 0.3578, 0.9894], ["Se", 0.3357, 0.3594, 0.1269], ["W", 0.8346, 0.0256, 0.0588], ["Se", 0.5031, 0.6936, 0.9893], ["Se", 0.5019, 0.6923, 0.1269], ["W", 0.6693, 0.1924, 0.0584], ["Se", 0.3351, 0.859, 0.9896], ["Se", 0.3363, 0.8587, 0.1273], ["W", 0.8339, 0.5252, 0.0581], ["Se", 0.5017, 0.1914, 0.99], ["Se", 0.5022, 0.192, 0.1268], ["W", 0.0015, 0.8607, 0.0583], ["Se", 0.6677, 0.5256, 0.9896], ["Se", 0.6674, 0.5254, 0.1267], ["W", 0.0013, 0.3595, 0.058], ["Se", 0.6681, 0.0252, 0.9902], ["Se", 0.6676, 0.0252, 0.1276], ["O", 0.3939, 0.7031, 0.6446], ["O", 0.322, 0.7619, 0.3543], ["O", 0.9656, 0.6739, 0.6198], ["Sc", 0.808, 0.0853, 0.3102], ["O", 0.9006, 0.9921, 0.7688], ["Hf", 0.8387, 0.9571, 0.6079], ["O", 0.0317, 0.7742, 0.7924], ["O", 0.7732, 0.6326, 0.3748], ["Sc", 0.2018, 0.8005, 0.7587], ["Sc", 0.2079, 0.006, 0.428], ["Sc", 0.159, 0.5128, 0.7234], ["O", 0.5823, 0.6865, 0.3398], ["O", 0.3433, 0.1047, 0.4955], ["O", 0.0895, 0.065, 0.4816], ["Hf", 0.2521, 0.3527, 0.3798], ["Hf", 0.0371, 0.1928, 0.7341], ["O", 0.8171, 0.6998, 0.7356], ["O", 0.6451, 0.8813, 0.572], ["Hf", 0.8902, 0.3168, 0.8172], ["O", 0.1031, 0.5092, 0.6171], ["O", 0.1591, 0.3506, 0.68], ["O", 0.5764, 0.5487, 0.6373], ["O", 0.0197, 0.9939, 0.5756], ["Hf", 0.9466, 0.8565, 0.5033], ["Hf", 0.4279, 0.2218, 0.3242], ["Sc", 0.2445, 0.4254, 0.5016], ["Sc", 0.9639, 0.098, 0.4296], ["O", 0.8122, 0.3985, 0.4186], ["Sc", 0.7038, 0.174, 0.5521], ["O", 0.016, 0.8698, 0.4211], ["O", 0.5173, 0.8125, 0.4174], ["O", 0.0049, 0.1813, 0.2769], ["O", 0.5907, 0.6803, 0.4842], ["Hf", 0.563, 0.5906, 0.4096], ["Sc", 0.3408, 0.9376, 0.5303], ["O", 0.6072, 0.0283, 0.6963], ["O", 0.5189, 0.0265, 0.5805], ["O", 0.6065, 0.3388, 0.2916], ["Sc", 0.7602, 0.4724, 0.3295], ["O", 0.4115, 0.0822, 0.2671], ["Sc", 0.7897, 0.797, 0.3126], ["O", 0.6362, 0.2627, 0.4937], ["Hf", 0.0019, 0.4108, 0.394], ["Hf", 0.7148, 0.9563, 0.7433], ["O", 0.1367, 0.4141, 0.3367], ["O", 0.8858, 0.3916, 0.5452], ["Hf", 0.8992, 0.4743, 0.622], ["O", 0.8225, 0.9311, 0.4748], ["O", 0.093, 0.6014, 0.416], ["O", 0.2593, 0.6706, 0.779], ["O", 0.1309, 0.8838, 0.5311], ["O", 0.268, 0.0733, 0.6144], ["O", 0.9383, 0.1116, 0.6666], ["O", 0.5821, 0.8325, 0.7919], ["O", 0.4366, 0.8607, 0.2655], ["O", 0.7037, 0.8993, 0.2825], ["Hf", 0.6188, 0.8695, 0.4888], ["Hf", 0.104, 0.8741, 0.6153], ["O", 0.6912, 0.8646, 0.6706], ["O", 0.767, 0.4813, 0.6831], ["O", 0.1573, 0.2852, 0.5638], ["O", 0.8493, 0.1314, 0.5757], ["Sc", 0.0061, 0.7276, 0.2508], ["O", 0.3945, 0.5409, 0.8598], ["O", 0.9407, 0.5174, 0.8364], ["O", 0.8983, 0.9866, 0.3542], ["Hf", 0.8793, 0.5714, 0.7593], ["O", 0.2559, 0.0251, 0.3443], ["O", 0.8107, 0.1622, 0.7618], ["O", 0.6227, 0.0396, 0.3513], ["O", 0.3764, 0.5372, 0.5691], ["O", 0.8106, 0.2257, 0.2536], ["Hf", 0.5247, 0.8364, 0.3294], ["Hf", 0.3034, 0.7165, 0.4362], ["O", 0.9141, 0.4335, 0.3227], ["Sc", 0.0148, 0.2843, 0.615], ["O", 0.8619, 0.1981, 0.3892], ["O", 0.839, 0.211, 0.8834], ["O", 0.1507, 0.1084, 0.7385], ["O", 0.6956, 0.277, 0.6203], ["Hf", 0.2827, 0.8768, 0.2975], ["O", 0.728, 0.4982, 0.5755], ["Sc", 0.0086, 0.377, 0.269], ["O", 0.7638, 0.3599, 0.7739], ["Hf", 0.4792, 0.2926, 0.467], ["O", 0.0641, 0.3592, 0.7818], ["O", 0.3566, 0.5376, 0.4218], ["O", 0.7901, 0.761, 0.5697], ["O", 0.6254, 0.4889, 0.473], ["O", 0.9057, 0.6619, 0.4828], ["O", 0.3647, 0.5421, 0.7287], ["O", 0.3083, 0.304, 0.4704], ["O", 0.5113, 0.1992, 0.3971], ["O", 0.9058, 0.3361, 0.6747], ["O", 0.3771, 0.313, 0.6653], ["O", 0.6745, 0.0671, 0.4762], ["Hf", 0.2667, 0.6511, 0.5768], ["O", 0.2799, 0.8762, 0.4475], ["Hf", 0.5607, 0.3533, 0.6296], ["Hf", 0.5333, 0.8947, 0.6318], ["O", 0.2545, 0.8148, 0.5988], ["O", 0.4597, 0.3907, 0.3836], ["Sc", 0.3163, 0.1165, 0.6984], ["O", 0.0401, 0.6009, 0.7199], ["O", 0.1883, 0.8366, 0.2276], ["O", 0.1987, 0.5719, 0.5023], ["O", 0.5241, 0.2223, 0.6964], ["O", 0.9355, 0.8714, 0.6612], ["O", 0.4609, 0.3281, 0.557], ["O", 0.0943, 0.3241, 0.4393], ["Sc", 0.42, 0.6517, 0.7976], ["O", 0.0721, 0.7434, 0.3254], ["O", 0.0443, 0.5512, 0.2307], ["Sc", 0.5958, 0.5769, 0.549], ["Hf", 0.0808, 0.074, 0.3079], ["Hf", 0.7927, 0.468, 0.4987], ["O", 0.789, 0.6132, 0.2651], ["O", 0.974, 0.8908, 0.2708], ["Sc", 0.9795, 0.6924, 0.4003], ["Hf", 0.218, 0.1511, 0.5461], ["O", 0.1603, 0.8974, 0.6976], ["O", 0.1359, 0.1486, 0.3864], ["Hf", 0.6774, 0.1765, 0.4139], ["Hf", 0.7076, 0.2366, 0.7039], ["Hf", 0.9923, 0.8914, 0.7407], ["O", 0.3465, 0.0024, 0.7657], ["Sc", 0.7895, 0.6679, 0.6484], ["O", 0.279, 0.2625, 0.3051], ["O", 0.4113, 0.7998, 0.516], ["Hf", 0.3728, 0.4812, 0.6541], ["H", 0.7197, 0.5586, 0.2384], ["H", 0.7423, 0.2518, 0.2569], ["H", 0.4766, 0.0907, 0.24], ["H", 0.131, 0.6089, 0.2139], ["H", 0.4284, 0.0447, 0.7869], ["H", 0.4027, 0.4946, 0.891], ["H", 0.0149, 0.5864, 0.857], ["H", 0.8251, 0.129, 0.9001]]}, "definitions": "The barrier for holes is the channel's valence edge less the insulator's, and that for electrons is the insulator's conduction edge less the channel's. By our own rule, the glass's valence edge passes over one filled level for every 20 anions, which in oxides usually puts it 0.2 to 0.7 eV under the highest, and with nitrogen can put it further. Its conduction edge passes over up to as many empty levels that are spread over fewer than ten atoms.", "run_times": ["r²SCAN and HSE06 on the channel in our DFT code, 2 runs (3 to 12 atoms): 24 to 45 s each on 16 vCPUs (AMD EPYC, Intel Xeon).", "melt, quench and vibrations of the glass with PET-MAD, 6 runs (98 atoms): 1,134 to 1,281 s each on 4 vCPUs (Intel Xeon).", "r²SCAN relaxation of the glass in our DFT code, 6 runs (98 atoms): 154 to 332 s each on 16 vCPUs (AMD EPYC, Intel Xeon).", "levels of the glass in our DFT code, once with HSE06 and twice with dielectric-dependent PBE0, 6 runs (98 atoms): 350 to 711 s each on 16 vCPUs (AMD EPYC, Intel Xeon).", "melt and quench of the film with PET-MAD, 16 runs (138 atoms): 1,735 to 2,803 s each on 4 vCPUs (AMD EPYC).", "relaxation of the sheet on the film with PET-MAD and D3, 16 runs (174 atoms): 469 to 743 s each on 4 vCPUs (AMD EPYC).", "r²SCAN+rVV10 relaxation of the stack in our DFT code, 16 runs (174 atoms): 105 to 289 s each on 16 vCPUs (AMD EPYC, Intel Xeon)."]}